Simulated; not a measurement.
{"formula": "Ra2BiTaO6", "space_group": "R-3", "property": "refractive index and optical absorption", "method": {"name": "r²SCAN with spin–orbit coupling, by independent particles, with the shift that would give HSE06's gap without the coupling, and without excitons, local fields or phonons", "program": "dft", "known_error": "In our tests it missed 15 measured gaps of compounds of Tl, Pb or Bi by 0.4 eV on average, mostly too low, and eight refractive indices were 4% too high."}, "notes": ["Each transition is smeared by 0.1 eV, which limits how well an onset is placed.", "The onsets share the error of HSE06's gap. In our tests on 25 oxides of early transition metals to which it gave 2 to 4 eV, HSE06 missed the measured gap, mostly an edge of absorption, by 0.4 eV on average, and was usually too wide.", "The remaining notes are on the crystal's structure and ground state.", "Nearly all the compounds of Ra from which the hull is built are copies of like elements' compounds, so a missing competing phase is likelier than usual.", "With spin–orbit coupling a gap in r²SCAN is usually too narrow, so it needn't be nearer the real one than the gap without."], "values": {"refractive_index_at_long_wavelengths": 2.25, "electronic_permittivity": 5.04, "refractive_index_at_589_nm": 2.34, "refractive_index_at_589_nm_by_polarisation": {"across c": 2.35, "along c": 2.34}, "birefringence_at_long_wavelengths": 0.003, "birefringence_at_589_nm": 0.002, "abbe_number": 15, "onset_of_direct_absorption_at_1_per_μm_eV": 3.07, "onset_above_band_gap_eV": 0.0, "onset_of_direct_absorption_at_10_per_μm_eV": 3.61, "direct_absorption_at_589_nm_per_μm": 0, "efficiency_of_an_ideal_solar_cell_0.5_μm_thick_by_direct_absorption_percent": 3.6}, "structure": {"cell": {"a": 6.138, "c": 15.005}, "sites": [["Ra", "6c", 0, 0, 0.2501], ["Bi", "3a", 0, 0, 0], ["Ta", "3b", 0, 0, 0.5], ["O", "18f", 0.0273, 0.4945, 0.2434]], "relaxed_in": "r²SCAN", "starting_structure": "a guess, made by putting other elements into another crystal's structure, with its cell estimated from like compounds, by learned potentials and a fit to DFT's volumes"}, "ground_state": {"method": "r²SCAN", "program": "dft", "energy_above_hull_meV_per_atom": 0, "magnetic_order": "none"}, "notes_on_the_results": {"notes": ["Every transition is moved up by 0.70 eV, which without the coupling would make the least direct gap 3.80 eV, as in HSE06. The coupling narrows r²SCAN's least direct gap by 0.73 eV, to 2.37 eV, which the shift makes 3.07 eV. It narrows r²SCAN's band gap by 0.73 eV, and the same change turns the 3.80 eV in HSE06 into 3.07 eV.", "Up to 10 eV, the mean ε₂, smoothed by 0.1 eV, has peaks of 2.3 at 3.9 eV, 4.3 at 5.2 eV and 8.1 at 6.6 eV.", "Sunlight (AM1.5G) offers 1.5 mA/cm² above the band gap of 3.07 eV, of which a film 500 nm thick on a mirror, with no reflection at its front, absorbs 1.4. With only the radiative loss of a perfect absorber with that gap, a film's efficiency would be 3.6%.", "Without the coupling, by the same functional and shift, absorption would reach 1 per μm at 3.88 eV, which is 0.08 eV above its band gap of 3.80 eV; the index at 589 nm would be 2.27; the Abbe number would be 22.9; a film's efficiency would be 0.2%.", "The remaining notes are on the crystal's structure and ground state.", "Without spin–orbit coupling, a wide gap in r²SCAN of an oxide of Bi is typically within about 10% of the measured edge of absorption."]}, "run_times": {"this_property": ["r²SCAN single point, 2 runs (10 atoms): 6 s (4×4×4 k-mesh) and 15 s (6×6×6 k-mesh) on 4 vCPUs (Intel Xeon).", "HSE06 single point with band energies (10 atoms, 3×3×3 k-mesh, bands at 4 k-points): 17 s on 16 vCPUs (Intel Xeon).", "r²SCAN+SOC single point with band energies (10 atoms, 4×4×4 k-mesh, with a search for the band edges over many further k-points): 1.8 min on 16 vCPUs (Intel Xeon).", "r²SCAN+SOC single point with independent-particle optics (10 atoms, 162 k-points, 4,374-point k-mesh for the optics, 98 empty bands): 25 min on 32 vCPUs (Intel Xeon).", "r²SCAN single point with independent-particle optics (10 atoms, 162 k-points, 4,374-point k-mesh for the optics, 49 empty bands): 3.6 min on 16 vCPUs (Intel Xeon).", "r²SCAN single point with independent-particle optics (10 atoms, 5×5×5 k-mesh, 49 empty bands, k·p interpolation between the k-points): 6.0 min on 4 vCPUs (Intel Xeon).", "Together these used 15 vCPU-hours."]}}